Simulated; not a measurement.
{"formula": "C4H8F4O2Te", "space_group": "C2/c", "property": "refractive index and optical absorption", "method": {"name": "r²SCAN+rVV10 by independent particles, moved to HSE06's gap, without excitons, local fields, phonons or spin–orbit coupling", "program": "dft", "known_error": "In our tests on three crystals of molecules or rare-gas atoms the refractive index was 6 to 9% too high, partly because their relaxed cells are denser than the measured ones."}, "notes": ["If p, d or f levels of Te form a band edge, spin–orbit coupling mixes them, which can brighten a weak or forbidden transition, though not one that parity forbids, and can shrink the spread between polarisations.", "The onsets rest on HSE06's gap, which is too narrow in such crystals, and leave out excitons, which lower a real edge and so take back much of that error, or reverse it. In our two tests, that gap lay 0.3 and 0.4 eV above the measured edge of absorption.", "Coordinates of k are in the reciprocal axes of the conventional cell.", "The remaining notes are on the crystal's structure and ground state.", "In a crystal of molecules, the gap in r²SCAN+rVV10 was typically 35 to 45% narrower than by G₀W₀ in our tests.", "With spin–orbit coupling a gap in r²SCAN+rVV10 is usually too narrow, so it needn't be nearer the real one than the gap without."], "caution": "Some of these results are doubtful; see the notes after them.", "values": {"refractive_index_at_long_wavelengths": 1.62, "electronic_permittivity": 2.63, "refractive_index_at_589_nm": 1.64, "refractive_index_at_589_nm_by_polarisation": {"along b": 1.61, "at 3° from c": 1.63, "nearly perpendicular to the bc plane": 1.68}, "birefringence_at_long_wavelengths": 0.057, "birefringence_at_589_nm": 0.066, "abbe_number": 47, "onset_of_direct_absorption_at_1_per_μm_eV": 5.31, "onset_above_band_gap_eV": 0.02, "onset_of_direct_absorption_at_10_per_μm_eV": 5.52, "direct_absorption_at_589_nm_per_μm": 0, "efficiency_of_an_ideal_solar_cell_0.5_μm_thick_by_direct_absorption_percent": 0.0}, "structure": {"cell": {"a": 15.047, "b": 6.783, "c": 7.876, "beta": 117.8}, "sites": [["C", "8f", 0.1527, 0.1744, 0.4275], ["C", "8f", 0.2429, 0.072, 0.5831], ["H", "8f", 0.0863, 0.1492, 0.4467], ["H", "8f", 0.1386, 0.1228, 0.2856], ["H", "8f", 0.2329, 0.0873, 0.0706], ["H", "8f", 0.2439, 0.3807, 0.2741], ["O", "8f", 0.1698, 0.3838, 0.4393], ["Te", "4e", 0, 0.5769, 0.25], ["F", "8f", 0.0551, 0.3428, 0.0235], ["F", "8f", 0.0964, 0.2349, 0.7666]], "relaxed_in": "r²SCAN+rVV10", "starting_structure": "a measured one from the Crystallography Open Database"}, "ground_state": {"method": "r²SCAN+rVV10", "program": "dft", "energy_above_hull_meV_per_atom": 214, "magnetic_order": "none"}, "notes_on_the_results": {"notes": ["Every transition is moved up by 1.05 eV, which makes the least direct gap 5.30 eV, as in HSE06. That is also its band gap, to within 0.02 eV.", "The transition across r²SCAN+rVV10's least direct gap, at the zone-boundary point k = (1, 0, 0), is weak: its Kane energy 2|p|²/m is 0.45 eV, as a mean over polarisations. The first transition at that point whose mean Kane energy is 1 eV or more lies 1.17 eV higher.", "Some polarisation reaches 1 per μm at 5.30 eV, and at 5.52 eV all of them do, a spread of 0.22 eV. The first polarisation lies at 17° from a and the last nearly perpendicular to the ab plane, 67° apart.", "Up to 12 eV, the mean ε₂, smoothed by 0.1 eV, has 8 peaks, of which the lowest in energy and the most prominent are 1.1 at 5.7 eV, 1.3 at 6.6 eV, 2.1 at 8.5 eV and 2.1 at 9.3 eV.", "Spin–orbit coupling, which is left out, narrows the least direct gap by 0.11 eV, and may move the onsets by as much.", "The remaining notes are on the crystal's structure and ground state.", "Its volume ends 6% smaller than in the measured structure from which it began. The calculation leaves out thermal and zero-point expansion."]}, "run_times": {"this_property": ["HSE06 single point with band energies (38 atoms, 16 k-points, bands at 4 k-points): 34 s on 16 vCPUs (Intel Xeon).", "r²SCAN+rVV10 single point with independent-particle optics (38 atoms, 48 k-points, 169 bands, k·p interpolation between the k-points): 38 s on 16 vCPUs (Intel Xeon).", "r²SCAN+rVV10 single point with independent-particle optics (38 atoms, 48 k-points, 1 k-point for the optics, 57 empty bands): 27 s on 16 vCPUs (Intel Xeon).", "Together these used 26 vCPU-minutes."]}}